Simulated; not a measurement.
{"formula": "Sr2Zn5Sn3", "space_group": "Ibam", "property": "electric field gradients and quadrupole couplings", "method": {"name": "r²SCAN", "program": "dft", "known_error": "In our tests on 74 crystals, 83 quadrupole couplings of various elements lay typically 10% from the measured ones, and within 25% four times in five, though small ones can be far off."}, "notes": ["The gradients are for atoms at rest. Vzz is the tensor's principal value of largest size. A coupling is the size of eQVzz/h, for the isotope's tabulated quadrupole moment Q (Stone, IAEA, INDC(NDS)-0833, 2021). A site's number counts its element's sites in the structure's order.", "Spin–orbit coupling is left out, which can move the gradients at and beside Sn. In our tests it moved some heavy elements' by next to nothing, and Bi's in Bi₂Se₃ by over half."], "caution": "Some of these results are doubtful; see the notes after them.", "structure": {"cell": {"a": 11.403, "b": 12.685, "c": 6.357}, "sites": [["Sr", "8j", 0.2478, 0.1234, 0], ["Zn", "4a", 0, 0, 0.25], ["Zn", "8g", 0, 0.2564, 0.25], ["Zn", "8j", 0.1319, 0.3653, 0], ["Sn", "4b", 0.5, 0, 0.25], ["Sn", "8j", 0.1347, 0.8714, 0]], "relaxed_in": "r²SCAN", "starting_structure": "a calculated one from the Alexandria database"}, "values": {"sites": {"Sr": {"Vzz_1e21_V_per_m2": 2.18, "asymmetry": 0.07, "isotope": "87Sr", "quadrupole_coupling_size_MHz": 16.1, "highest_NQR_line_MHz": 2.68}, "Zn1": {"Vzz_1e21_V_per_m2": -2.42, "asymmetry": 0.19, "Vzz_axis": "along a", "isotope": "67Zn", "quadrupole_coupling_size_MHz": 7.15, "highest_NQR_line_MHz": 2.13}, "Zn2": {"Vzz_1e21_V_per_m2": -3.02, "asymmetry": 0.26, "Vzz_axis": "at 49° to its shortest bond (to Zn)", "isotope": "67Zn", "quadrupole_coupling_size_MHz": 8.9, "highest_NQR_line_MHz": 2.63}, "Zn3": {"Vzz_1e21_V_per_m2": -2.98, "asymmetry": 0.06, "Vzz_axis": "at 42° to its shortest bond (to Zn)", "isotope": "67Zn", "quadrupole_coupling_size_MHz": 8.8, "highest_NQR_line_MHz": 2.64}, "Sn1": {"Vzz_1e21_V_per_m2": -18.3, "asymmetry": 0.17}, "Sn2": {"Vzz_1e21_V_per_m2": 1.88, "asymmetry": 0.53}}}, "ground_state": {"method": "r²SCAN", "program": "dft", "energy_above_hull_meV_per_atom": 20, "magnetic_order": "none"}, "notes_on_the_results": {"notes": ["At Sr, Sn1 and Sn2, a coarser mesh of k-points may change the gradient by up to a quarter, or by 0.04 × 10²¹ V/m² where it is small.", "The remaining notes are on the crystal's structure and ground state.", "Learned potentials relaxed some other structures of this formula and put them higher, and DFT didn't calculate them, so one may still be lower."]}, "run_times": {"this_property": ["r²SCAN single point with electric field gradients, 2 runs (20 atoms): 21 s (256 k-points) and 32 s (500 k-points) on 16 vCPUs (AMD EPYC)."]}}